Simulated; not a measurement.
{"formula": "ZnHfN2", "space_group": "I4_1/amd", "property": "spin–orbit splittings at the band edges", "method": {"name": "r²SCAN with spin–orbit coupling", "program": "dft", "known_error": "In our tests on 11 semiconductors with no atom heavier than tellurium, r²SCAN's split-off energies were typically 5% under the measured ones (in Carrier and Wei, arXiv:cond-mat/0403409), while its gaps are usually too narrow, and its spin splittings have had only one test against measurement (Sakano et al., arXiv:1205.3005)."}, "notes": ["The bands, and so the gap, were made self-consistent with spin–orbit coupling, with no atom moved.", "The crystal has an inversion, which with time reversal keeps every level twofold, so no band's spins are split.", "Coordinates of k are in the reciprocal axes of the conventional cell.", "The remaining notes are on the crystal's structure and ground state.", "The gap in r²SCAN is typically 20 to 30% too narrow, by our tests."], "values": {"r²SCAN_gap_without_the_coupling_eV": 1.47, "r²SCAN_gap_with_the_coupling_eV": 1.48, "valence_top_at": "zone-boundary point k = (0.5, 0.5, 0)", "conduction_bottom_at": "Γ", "valence_spin_splitting_meV": 0, "valence_spin_splitting_coefficient_α_eV_Å": 0, "conduction_spin_splitting_meV": 0, "conduction_spin_splitting_coefficient_α_eV_Å": 0}, "structure": {"origin_choice": 2, "cell": {"a": 4.351, "c": 9.585}, "sites": [["Zn", "4a", 0, 0.75, 0.125], ["Hf", "4b", 0, 0.25, 0.375], ["N", "8e", 0, 0.25, 0.1445]], "relaxed_in": "r²SCAN", "starting_structure": "a calculated one from the Alexandria database"}, "ground_state": {"method": "r²SCAN", "program": "dft", "energy_above_hull_meV_per_atom": 64, "magnetic_order": "none"}, "notes_on_the_results": {"notes": ["Without the coupling, neither edge is a threefold level that lies clear of the other bands, so no split-off energy is given.", "The remaining notes are on the crystal's structure and ground state.", "The crystal lies 64 meV per atom above another structure of this formula, one from the Materials Project in space group P3m1."]}, "run_times": {"this_property": ["r²SCAN+SOC single point with band energies (8 atoms, 128 k-points, with a search for the band edges over many further k-points): 7 s on 16 vCPUs (AMD EPYC)."]}}